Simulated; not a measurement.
{"formula": "BaAu2Se2", "space_group": "I4_1/amd", "property": "surface energy and band edges", "of": {"face": "(1 1 0)", "termination": "half a plane of Au, with BaSe2 at 1.16 Å beneath it as cut"}, "method": {"name": "r²SCAN+rVV10 on a slab, with HSE06 for the band edges that are marked so", "program": "dft", "known_error": "In our tests on ten faces, ionisation energies were on average 0.4 eV off in HSE06 and 0.8 in r²SCAN, and up to 1.1 and 1.7 too low (MgO), and seven faces' affinities 0.3 and 0.4 eV off on average, and up to 0.9 and 1.2; the surface energy is untested."}, "notes": ["The band edges are the crystal's own, and leave out the face's states in the gap.", "The cut leaves half of one plane on each side, and a face that ends in a whole plane can have very different values.", "The cut breaks 6.4 Ba–Se (3.28 Å) and 3.2 Au–Se (2.43 Å) bonds per nm², for the two new faces together.", "The slab is bare and stoichiometric. A learned potential (PET-OMat) chose its cut and starting positions, from which r²SCAN+rVV10 relaxed it, with its middle held. A reconstruction may have been missed.", "The values leave out spin–orbit coupling.", "The remaining notes are on the crystal's structure and ground state.", "The gap in r²SCAN+rVV10 is typically 20 to 30% too narrow, by our tests."], "caution": "Some of these results are doubtful; see the notes after them.", "structure": {"origin_choice": 2, "cell": {"a": 6.562, "c": 13.436}, "sites": [["Ba", "4a", 0, 0.75, 0.125], ["Au", "8d", 0, 0, 0.5], ["Se", "8e", 0, 0.25, 0.1169]], "relaxed_in": "r²SCAN+rVV10", "starting_structure": "a calculated one, made by putting other elements into a structure from the Materials Project or the Crystallography Open Database and relaxing it with the learned potential PET-OMat", "slab": {"atoms": 50, "thickness_A": 23.2, "surface_cell": {"a": 8.16, "b": 8.16, "gamma": 110.7}}}, "values": {"surface_energy_J_per_m2": 0.54, "ionisation_energy_eV": 5.61, "electron_affinity_eV": 3.99, "ionisation_energy_hse06_eV": 6.02, "electron_affinity_hse06_eV": 3.78, "gap_at_face_eV": 1.35, "filled_surface_states_above_valence_top_eV": 0.28, "tensile_surface_stress_averaged_over_directions_N_per_m": 1.0, "outer_atoms_move_out_from_slab_middle_A": {"Au": -0.58}}, "ground_state": {"method": "r²SCAN+rVV10", "program": "dft", "energy_above_hull_meV_per_atom": 22, "magnetic_order": "none"}, "notes_on_the_results": {"notes": ["Relaxing forms new Au–Se bonds of 2.41 Å in place of severed ones.", "It moves Au atoms by up to 2.3 Å, so the values are of a face that has rearranged, and may no longer end as it was cut."]}, "run_times": {"this_property": ["The learned potential PET-OMat, first guess at the structure, which DFT may not use (10 atoms): 7 s on 4 vCPUs (AMD EPYC).", "The learned potential PET-OMat, screening and relaxations of candidate slabs, 3 runs (at most 128 atoms): from 59 s (1 face) to 5.6 min (12 faces) on 16 vCPUs, summing to 8.6 min.", "r²SCAN+rVV10 relaxation in a fixed cell, 8 runs (cell with vacuum): from 28 s (60 atoms, 4 k-points, 5 steps) to 4.8 min (100 atoms, 4 k-points, 7 steps) on 16 vCPUs, summing to 13 min.", "r²SCAN+rVV10 single point, 9 runs (cell with vacuum): from 22 s (40 atoms, 9 k-points) to 2.3 min (100 atoms, 4 k-points) on 16 vCPUs, summing to 6.7 min.", "r²SCAN+rVV10 single point, 7 runs: from 14 s (10 atoms, 54 k-points) to 67 s (40 atoms, 4 k-points, cell with vacuum) on 4 vCPUs (Intel Xeon), summing to 5.0 min.", "r²SCAN+rVV10 single point with band energies, 4 runs (cell with vacuum): from 89 s (30 atoms, 25 k-points, bands at 16 k-points) to 8.6 min (100 atoms, 4 k-points, bands at 14 k-points) on 16 vCPUs (Intel Xeon), summing to 15 min.", "r²SCAN+rVV10 single point with band energies (10 atoms, 32 k-points, bands at 1 k-point): 10 s on 4 vCPUs (Intel Xeon).", "HSE06 single point, 5 runs: from 8 s (10 atoms, 32 k-points) to 5.5 min (40 atoms, 4 k-points, cell with vacuum) on 16 vCPUs, summing to 9.9 min.", "Together these used 15 vCPU-hours.", "These runs were for 4 cuts of its faces together."]}}